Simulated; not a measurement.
{"material": "I4₁md NbP(001) on Fd-3m YRh₂(100)", "family": "joints between two conductors", "design": {"substrate": "YRh2", "film": "NbP", "fit": 1}, "method": "One abrupt interface between two stoichiometric slabs in vacuum, at 0 K, with the film strained to the substrate. Indices are on the axes of each space group's standard setting. Each crystal was relaxed beforehand in r²SCAN+rVV10 in VASP. The learned potential PET-MAD ranked its faces and endings, and with D3 chose the arrangement, and but for magnetic metals and some other magnets set the film's thinning and inner displacements and each slab's far face, which DFT holds as they are. On earlier builds of our DFT code (PAW, 480 eV, dipole correction), r²SCAN+rVV10 first relaxed up to 6 Å on each side of the interface, and the same atoms of each slab alone, for up to three pairs of endings. The reported pair is the one that then had the highest work of separation less the cost of its two cuts, which is the potential's less what the bare slabs gain in DFT. The (001) of NbP is cut with its metal outermost. Wherever its bare slab's outer plane isn't yet wholly of P, the method starts that slab again with its outer bilayer slid and turned over, so that each Nb lies over an atom of P in the next bilayer, and each P over one of Nb. The film is then joined to the substrate again. PET-MAD, with D3, tries 48 placings of the two relaxed slabs as rigid bodies, and r²SCAN+rVV10 relaxes the best. That cell ends 0.77 J/m² below the first, so it's reported, and its positions from the learned potential are that placing's. In the reported joined cell, NbP's outer plane is wholly of P. The other bare slab is the search's own, and may not be its lowest.", "check_against_measurements": {"summary": "The works were compared with published values for 30 pairs. The 6 pairs of solid elements, whose values rest on estimated surface energies, were 0.27 J/m² off (root mean square), but the 24 of a metal on a carbide, nitride or boride, mostly measured as liquid drops and then raised by 28% (the median by which the solid metals' calculated surface energies exceed their liquids' measured surface tensions), were 1.3 J/m² too high on average, and their differences hardly beat predicting none (1.15 against 1.26 J/m²). The work functions of 41 faces, nearly all of elements, were 0.31 eV off, and 0.11 eV too low on average. Works between other compounds, and the distance, are unchecked. About a fifth of the library was added after this comparison: most of its magnets, ordered alloys and semimetals, every crystal of over 24 atoms, and those with Pr, Nd or a noble gas.", "properties": {"work of separation": {"bar": "missed, with an error in a change of 1.18 J/m², against a bar of 0.45 and 1.44 for predicting no change", "least_change_taken_as_resolved": "1.45 J/m²"}, "contact potential": {"bar": "missed, with an error in a change of 0.41 eV, against a bar of 0.30 and 0.82 for predicting no change", "least_change_taken_as_resolved": "0.45 eV"}}}, "warnings": ["Nothing tests how far the two crystals would react in time, or whether this interface could be grown. Other faces, endings or oxygen contents can give very different values."], "caution": "Some of these results are doubtful; see the notes after them.", "substrate": {"formula": "YRh2", "space_group": "Fd-3m", "lattice_lengths_A": [7.482, 7.482, 7.482], "face": "(100)", "cells_in_the_ending": 1, "outer_planes_before_relaxing": "Rh₂, Y at 0.9 Å, Rh₂ at 1.9 Å, Y at 2.8 Å", "on_the_relaxed_bare_face": "each element's outermost atom lies at a depth of 0.0 Å for Rh and 0.6 Å for Y", "bare_work_function_eV": 4.35}, "film": {"formula": "NbP", "space_group": "I4_1md", "lattice_lengths_A": [3.334, 3.334, 11.399], "face": "(001)", "cells_in_the_ending": 1, "outer_planes_before_relaxing": "Nb, P at 0.9 Å, Nb at 2.8 Å", "on_the_relaxed_bare_face": "each element's outermost atom lies at a depth of 0.0 Å for P and 0.8 Å for Nb", "note": "The lattice lengths are the unstrained crystal's, and the bare levels the strained film's.", "bare_work_function_eV": 4.59}, "fit": "5 cells of NbP(001) on 2 of YRh₂(100), with [120] along [001], in 56.0 Å² and 92 atoms; the film is strained by +0.4% and +0.4% in the plane and −0.2% along its normal", "values": {"work_of_separation_J_per_m2": 3.28, "shortest_distance_across_A": 2.24, "contact_potential_eV": 0.25}, "standard_errors": {}, "definitions": {"work_of_separation_J_per_m2": "The energy to part the interface into two relaxed slabs, with the film still strained.", "shortest_distance_across_A": "The shortest distance between an atom of the substrate and one of the film.", "contact_potential_eV": "The film's work function less the substrate's, on the bare faces that join."}, "search": ["the learned potential PET-MAD, with D3's dispersion, relaxed 48 placings of 3 pairs of endings, and has a work of separation of 4.15 J/m² for the first joined cell, against its own bare slabs", "YRh₂ ends, before relaxing and in one cell of its face, in Rh₂, Y at 0.9 Å, Rh₂ at 1.9 Å, Y at 2.8 Å", "NbP ends, before relaxing and in one cell of its face, in Nb, P at 0.9 Å, Nb at 2.8 Å"], "other_endings": ["ranked 0.39 J/m² behind, before the first pair was started again, was the pair with YRh₂ ending in Rh, Y at 0.9 Å, Rh₂ at 1.9 Å, Y at 2.8 Å (the cut goes through a plane of Rh₂, and leaves it partly filled, with Rh)", "ranked 0.90 J/m² behind, before the first pair was started again, was the pair with YRh₂ ending in Y, Rh₂ at 0.9 Å, Y at 1.9 Å, Rh₂ at 2.8 Å", "only the first pair of endings was started again, so the others' values aren't given"], "bonding": "shortest distance across 2.24 Å (P–Rh, the film's atom first); contacts within 1.17 times their covalent radii and 0.7 Å of both atoms' shortest: P–Rh 14.3 per nm² at 2.24–2.56 Å, Nb–Rh 7.1 per nm² at 2.85–2.88 Å, P–Y 7.1 per nm² at 2.89–2.90 Å", "structure": {"cell_A": [[5.29, 5.29, 0.0], [-5.29, 5.29, 0.0], [0.0, 0.0, 40.32]], "symbols": "Y Rh Rh Y Rh Rh Y Rh Rh Y Rh Rh Y Rh Rh Y Rh Rh Y Rh Rh Y Rh Rh Y Rh Rh Y Rh Rh Y Rh Rh Y Rh Rh Y Rh Rh Y Rh Rh P Nb P Nb P Nb P Nb P Nb P Nb P Nb P Nb P Nb P Nb P Nb P Nb P Nb P Nb P Nb P Nb P Nb P Nb P Nb P Nb P Nb P Nb P Nb P Nb P Nb", "substrate_atoms": 42, "positions_from_the_learned_potential_A": [[0.0, 2.64, 7.32], [-2.64, 6.54, 8.12], [2.65, 4.03, 8.11], [-0.0, 10.57, 9.18], [1.32, 2.64, 9.89], [-1.34, 7.93, 9.91], [-2.65, 5.29, 10.93], [0.0, 3.95, 11.82], [0.0, 1.33, 11.82], [-2.65, 7.94, 12.77], [-1.32, 5.29, 13.7], [-3.97, 5.29, 13.7], [0.0, 2.64, 14.68], [-2.64, 6.57, 15.6], [2.64, 4.01, 15.6], [-0.0, 10.58, 16.56], [1.34, 2.64, 17.39], [-1.34, 7.94, 17.39], [-2.65, 5.29, 18.56], [0.0, 4.0, 19.13], [-0.0, 1.28, 19.13], [0.0, 7.93, 7.32], [2.65, 6.54, 8.12], [-2.64, 4.03, 8.11], [-0.0, 5.28, 9.18], [1.32, 7.93, 9.89], [-1.34, 2.64, 9.91], [2.64, 5.29, 10.93], [0.0, 9.24, 11.82], [0.0, 6.62, 11.82], [2.65, 7.94, 12.77], [3.97, 5.29, 13.7], [1.32, 5.29, 13.7], [0.0, 7.93, 14.68], [2.65, 6.57, 15.6], [-2.65, 4.01, 15.6], [-0.0, 5.29, 16.56], [1.34, 7.93, 17.39], [-1.34, 2.64, 17.39], [2.64, 5.29, 18.56], [0.0, 9.29, 19.13], [-0.0, 6.57, 19.13], [0.54, 6.34, 33.0], [2.65, 5.27, 32.12], [-1.05, 5.81, 30.19], [1.06, 4.75, 29.23], [-1.58, 7.4, 27.34], [0.53, 6.34, 26.4], [0.0, 7.93, 24.51], [2.12, 6.87, 23.65], [0.0, 2.64, 20.94], [-2.11, 3.69, 21.77], [1.6, 3.16, 33.0], [-1.58, 7.39, 32.12], [0.0, 2.63, 30.19], [-3.17, 6.86, 29.23], [-0.53, 4.22, 27.34], [1.59, 3.17, 26.4], [1.06, 4.75, 24.51], [3.18, 3.69, 23.65], [-4.23, 4.75, 20.94], [1.06, 4.75, 21.77], [-1.58, 2.1, 33.0], [0.54, 1.04, 32.12], [2.12, 6.86, 30.19], [4.24, 5.81, 29.23], [1.59, 8.45, 27.34], [-1.58, 2.11, 26.4], [-2.11, 3.69, 24.51], [0.0, 2.64, 23.65], [-1.06, 5.81, 20.94], [4.24, 5.81, 21.77], [-0.52, 9.51, 33.0], [1.59, 8.45, 32.12], [3.18, 3.69, 30.19], [0.0, 7.92, 29.23], [2.65, 5.28, 27.34], [-0.53, 9.51, 26.4], [4.24, 5.81, 24.51], [-4.23, 4.75, 23.65], [3.18, 3.69, 20.94], [0.0, 7.93, 21.77], [-2.64, 5.28, 33.0], [-0.52, 4.22, 32.12], [-4.23, 4.75, 30.19], [-2.11, 3.69, 29.23], [0.53, 1.05, 27.34], [-2.64, 5.28, 26.4], [-3.17, 6.87, 24.51], [-1.06, 5.81, 23.65], [2.12, 6.87, 20.94], [-3.17, 6.87, 21.77]], "relaxed_positions_A": [[0.0, 2.64, 7.32], [-2.64, 6.54, 8.12], [2.65, 4.03, 8.11], [-0.0, 10.57, 9.18], [1.32, 2.64, 9.89], [-1.34, 7.93, 9.91], [-2.65, 5.29, 10.93], [0.0, 3.95, 11.82], [0.0, 1.33, 11.82], [-2.65, 7.94, 12.77], [-1.32, 5.29, 13.7], [-3.97, 5.29, 13.7], [0.0, 2.64, 14.66], [-2.68, 6.6, 15.56], [2.69, 3.97, 15.57], [-0.01, 10.59, 16.51], [1.32, 2.74, 17.39], [-1.33, 7.8, 17.39], [-2.64, 5.29, 18.52], [-0.18, 3.98, 19.31], [0.19, 1.3, 19.31], [0.0, 7.93, 7.32], [2.65, 6.54, 8.12], [-2.64, 4.03, 8.11], [-0.0, 5.28, 9.18], [1.32, 7.93, 9.89], [-1.34, 2.64, 9.91], [2.64, 5.29, 10.93], [0.0, 9.24, 11.82], [0.0, 6.62, 11.82], [2.65, 7.94, 12.77], [3.97, 5.29, 13.7], [1.32, 5.29, 13.7], [0.0, 7.93, 14.66], [2.6, 6.6, 15.57], [-2.61, 3.98, 15.56], [0.01, 5.28, 16.51], [1.33, 8.07, 17.39], [-1.32, 2.55, 17.39], [2.65, 5.29, 18.54], [-0.27, 9.22, 19.28], [0.27, 6.65, 19.28], [0.54, 6.34, 33.0], [2.65, 5.28, 32.12], [-1.06, 5.81, 30.19], [1.06, 4.75, 29.23], [-1.59, 7.4, 27.34], [0.53, 6.35, 26.4], [0.0, 7.93, 24.52], [2.1, 6.88, 23.62], [0.0, 2.64, 21.1], [-2.14, 3.69, 21.8], [1.59, 3.17, 33.0], [-1.58, 7.4, 32.12], [0.0, 2.64, 30.19], [-3.17, 6.87, 29.23], [-0.53, 4.23, 27.34], [1.59, 3.17, 26.4], [1.07, 4.76, 24.5], [3.19, 3.7, 23.62], [-4.21, 4.8, 20.91], [1.1, 4.78, 21.76], [-1.58, 2.11, 33.0], [0.54, 1.05, 32.12], [2.12, 6.87, 30.19], [4.23, 5.81, 29.23], [1.59, 8.46, 27.34], [-1.59, 2.11, 26.4], [-2.13, 3.7, 24.5], [0.0, 2.64, 23.69], [-1.08, 5.78, 20.91], [4.19, 5.8, 21.76], [-0.52, 9.52, 33.0], [1.59, 8.46, 32.12], [3.18, 3.7, 30.19], [0.0, 7.93, 29.23], [2.65, 5.29, 27.34], [-0.53, 9.52, 26.4], [4.22, 5.82, 24.5], [-4.24, 4.76, 23.64], [3.2, 3.63, 20.84], [0.0, 7.93, 21.81], [-2.64, 5.28, 33.0], [-0.52, 4.22, 32.12], [-4.23, 4.75, 30.19], [-2.11, 3.7, 29.23], [0.53, 1.05, 27.34], [-2.64, 5.29, 26.4], [-3.16, 6.88, 24.5], [-1.05, 5.82, 23.64], [2.1, 6.94, 20.84], [-3.15, 6.88, 21.8]], "largest_force_eV_per_A": 0.059}, "notes_on_the_results": {"warnings": ["The joined cell has rearranged, moving an atom of Nb in NbP by 2.0 Å, and another search could end elsewhere.", "Alone, the slab of NbP has rearranged, moving an atom of Nb by 2.0 Å, much as in the joined cell. Its bare levels are that slab's, and the work is measured against it.", "The new slab is one more start, and not a search of the face's reconstructions, and the second joined cell is one more placing. A lower joined cell would have a higher work, and could have another line-up and dipole. The comparison with measurements had each search's own bare slabs and joined cell, so it doesn't test a work that is found this way.", "The pairs of endings were ranked before this one was started again, and another could come first if it were too. The standard errors don't allow for that, or for a tie between endings."]}, "run_times": ["structure search with the learned potential PET-MAD and D3 (92 atoms): 234 s on 16 vCPUs (AMD EPYC).", "r²SCAN+rVV10 relaxation of a slab in our DFT code, 7 runs (42 to 92 atoms): 42 to 244 s each on 16 vCPUs (AMD EPYC, Intel Xeon).", "r²SCAN+rVV10 single point of a slab in our DFT code, 7 runs (42 to 92 atoms): 33 to 179 s each on 16 vCPUs (AMD EPYC, Intel Xeon).", "r²SCAN+rVV10 single point of a slab in our DFT code, 2 runs (92 atoms): 96 to 241 s each on 16 vCPUs (AMD EPYC).", "r²SCAN+rVV10 single point of a slab in our DFT code, 3 runs (42 to 50 atoms): 33 to 40 s each on 8 vCPUs (AMD EPYC).", "r²SCAN+rVV10 relaxation of a slab in our DFT code (50 atoms): 57 s on 8 vCPUs (AMD EPYC).", "search of a film's placings with the learned potential PET-MAD and D3 (92 atoms): 71 s on 16 vCPUs (AMD EPYC).", "r²SCAN+rVV10 relaxation of a slab in our DFT code (92 atoms): 92 s on 16 vCPUs (AMD EPYC)."]}